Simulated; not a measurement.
{"property": "capture of carriers at a defect's level", "host": "β-Ga₂O₃", "formula": "Ga2O3", "space_group": "C2/m", "defect": "an interstitial Ga", "symbol": "Ga_i", "level": "(+2/+1)", "series": ["Capture at the levels of Ga_i in β-Ga₂O₃", "Capture at the (+2/+1) level of Ga_i in β-Ga₂O₃, alone and with a neighbouring defect", "Capture at the (+2/+1) level of interstitials in β-Ga₂O₃", "Capture at the (+2/+1) level of interstitial Ga, in several hosts"], "method": "Every value is calculated by DFT, and not measured, in our plane-wave PAW DFT code. Each is under its method's name: the screened hybrid HSE06; DD-r²SCAN, which is r²SCAN with a share of 1/ε∞ = 0.265 of unscreened exact exchange; the middle-range hybrid HISS; or plain r²SCAN, whose gap is too narrow. The cell has 170 sites, on r²SCAN's lattice, with one mean-value k-point and smooth cutoffs centred on 510 eV (HSE06 and HISS) and 540 eV (DD-r²SCAN and r²SCAN). Each charge's start came from a search of many sites, shapes and spins in r²SCAN and HSE06, on an earlier build. HSE06 relaxed those starts. To find two states that a downhill path joins, one charge's structure is then given the other charge and relaxed. Each method relaxed both states at those spins, and followed each along the line through the minima, with closed shells kept unpolarised. Lower electronic states were searched for at both minima's structures, and not at the other points. The points take a looser SCF tolerance than the default, which moved a test's energy by under 0.2 meV. Where the carrier leaves its orbital on the defect, the difference of the two curves is extended as a straight line. Levels have Kumagai and Oba's correction (Phys. Rev. B 89, 195205), and count from that method's own band edges. The ions beyond the cell are added, as a second vibration that a point charge displaces, to the relaxation energies, Huang–Rhys factors, light, barriers and cross-sections. Cross-sections follow Alkauskas, Yan and Van de Walle (Phys. Rev. B 90, 075202), on each method's anharmonic curves. All take HSE06's electron–phonon coupling with the bands within 26 meV of the edge, uncorrected for the cell's charge, and a point charge's Sommerfeld factor at HSE06's harmonic mean mass. That analysis is by our own code. There is no spin–orbit coupling, dispersion term, vibrational entropy or narrowing of the gap by vibrations.", "lab_check": {"result": "This kind missed most of the marks that were set before it was compared with measurements. Only its levels passed. The figures are HSE06's, mostly for Si, Ge and GaN, and no gate oxide or silicon nitride was checked.", "levels": "Passed in HSE06 and DD-r²SCAN, and missed in the other two. 55 of 57 were found, and missed by 0.13 eV on average (10% of the gap), and by up to 0.67. DD-r²SCAN's missed by 0.13, HISS's by 0.18 and r²SCAN's by 0.28. Differences within a host missed by 0.14 eV, which is 90% of their mean size, though those over 0.2 eV had the right sign in 93% of pairs. The only three in oxides (Ga₂O₃ and ZnO) were all about 0.4 eV too shallow (34 to 71% of their depth). HSE06's gaps of GaN and AlN are 8% too narrow, and the other hybrids' 5 to 16% too wide. Oxides' gaps may be further off.", "relaxation_energies": "Missed. 20 were too large by 0.17 eV on average (53% of the measured mean), as an offset and not a factor, and the other hybrids' were larger still. In GaN about 0.07 eV of that comes from how the measured ones are defined. Changes within a host were good to 28%, and those over 0.1 eV had the right sign in 96% of pairs. Ten phonon energies were 37% too low, largely as they leave out the ions beyond the cell.", "light": "Missed. All 16 energies were too low, by 0.45 eV on average (17%; DD-r²SCAN's missed by 12% and HISS's by 11%) and by up to 1.3 in ZnO, though changes over 0.2 eV within a host all had the right sign. Ten widths in GaN were within 11% on average, but their order was unreliable.", "cross_sections": "Missed badly. 30 of 44 got a value. The 16 that release under three times their relaxation energy were off by a median factor of 10, and by up to 10⁵. The other 14 were off by a median factor of about 6,000, and by up to 10¹⁰ or more, nearly all too low, as were all 7 at attractive centres.", "barriers": "Missed. The cross-sections' own had a value for only 11, which missed by 0.02 eV on average, or as much as their size. Of the 16 classical barriers on the curves, 8 were under 0.1 eV, and the rest were 0.12 to 2.3 eV. So a high barrier or a small cross-section here doesn't show that the real capture is slow."}, "known_error": "A random sample, of 69 levels of 25 defects, was repeated in HSE06 in a cell about twice as large, at one k-point. In gaps over 2 eV the levels moved by 0.3% of the gap on average, the relaxation energies by 1.5% of their mean and the barriers by 5% of theirs. In narrower gaps those were 1.3%, 7% and 27%, the last mostly in a few cases. Cross-sections typically moved under twofold, but at worst by over 10⁵ (in Ge). By the later, fuller set of those repeats, about one in nine distances between the minima, and one in seven Huang–Rhys factors, moved by 10% or more. Searching 26 crossings in all coordinates changed their barriers by about 20% of their mean, and lowered 5 by over 0.1 eV. In a small cell, VASP's HSE06 repeated 172 sums of the two relaxation energies to 0.3% of their mean in the wider gaps, and to 0.5% in the narrower. In one more it ended in another electronic state, and was 55% higher. A barrier that rests on an extended curve is rough. Searching 61 defects again, with three times the random moves, found a lower state at 7 of their 183 stable charges (4%).", "definitions": "Q is the mass-weighted distance along the straight line from the higher charge's minimum (x = 0) to the lower's (x = 1). A charge's relaxation energy is its energy at the other's structure above its own minimum. Its phonon energy is from the cell's curvature along Q about that minimum, and its Huang–Rhys factor counts the phonons in its relaxation. A barrier on the curves is the least classical energy at which the two states meet, with the carrier at its band's edge. Tunnelling or a crossing off the line can make a real activation energy far lower, and a repulsive centre's field adds to it. Marcus's is (released − λ)²/4λ, for the mean relaxation energy λ, where the two are within twofold. A capture is inverted if it releases more than the final charge's relaxation energy. Light's energies are vertical ones, between the level and that band's edge. They're given where they lie in the gap and both charges keep the carrier on the defect, and don't show that it glows. A width is at half height, for a Gaussian. It takes one vibration along the line for all those in the cell, and so is narrower than they would give wherever soft and stiff ones both take part. A cross-section is for direct capture by many phonons alone, into one final structure, and is the coefficient over √(3kT/m), with the density-of-states mass. It leaves out capture through excited or hydrogen-like states, other vibrations, Auger capture and light, so a real one can be far larger. The carrier is taken to be in its band, though many oxides trap holes by themselves. A host's atom between the sites, with an empty site beside it, has sometimes just swung aside by about 1 Å, with its bonds whole. A small v is a vacancy.", "notes_with_values_in_HSE06_unless_they_name_another_method": ["In this host HSE06 traps a hole with no defect, about 0.24 eV from its band's edge. So a defect binds one only by as much as its level is deeper than that.", "Some of these results are doubtful; see the notes after them."], "band_gap_eV": {"HSE06": 4.21, "DD-r²SCAN": 5.54, "HISS": 5.39, "r²SCAN": 3.02}, "level_above_valence_band_eV": {"HSE06": 3.52, "DD-r²SCAN": 4.34, "HISS": 4.24, "r²SCAN": 2.63}, "distance_between_the_minima_u½Å": {"HSE06": 2.75, "DD-r²SCAN": 2.85, "HISS": 3.08, "r²SCAN": 2.56}, "longest_move_of_an_atom_Å": {"HSE06": 0.23, "DD-r²SCAN": 0.23, "HISS": 0.24, "r²SCAN": 0.22}, "part_of_each_relaxation_energy_from_ions_beyond_the_cell_eV": 0.3, "states": [{"charge": 2, "net_spin_μB": 1, "structure_in_HSE06": "One Ga lies between the sites, with 4 O at 1.86 to 2.00 Å and 1 Ga at 2.49 Å. A 6-fold site of Ga is empty, 1.06 Å from the Ga and 1.42 Å from the Ga. Those two atoms are 2.49 Å apart.", "relaxation_energy_eV": {"HSE06": 1.29, "DD-r²SCAN": 1.42, "HISS": 1.51, "r²SCAN": 1.11}, "phonon_energy_meV": {"HSE06": 32, "DD-r²SCAN": 34, "HISS": 33, "r²SCAN": 28}, "Huang_Rhys_factor": {"HSE06": 35.0, "DD-r²SCAN": 37.0, "HISS": 40.0, "r²SCAN": 32.0}}, {"charge": 1, "net_spin_μB": 0, "structure_in_HSE06": "One Ga lies between the sites, with 4 O at 1.96 to 2.05 Å and 1 Ga at 2.26 Å. Of the host's other atoms, these have drawn apart: Ga–O from 1.94 to 2.98 Å, Ga–O from 2.01 to 2.88 Å and Ga–O from 1.94 to 2.98 Å.", "relaxation_is_a_rough_one_from_an_extended_curve_in": "HSE06 and r²SCAN", "relaxation_energy_eV": {"HSE06": 0.94, "DD-r²SCAN": 1.09, "HISS": 1.25, "r²SCAN": 0.7}, "phonon_energy_meV": {"HSE06": 34, "DD-r²SCAN": 36, "HISS": 36, "r²SCAN": 31}, "Huang_Rhys_factor": {"HSE06": 23.0, "DD-r²SCAN": 26.0, "HISS": 31.0, "r²SCAN": 17.0}}], "electron_capture": {"reaction": "Ga_i(+2) + e⁻ → Ga_i(+1)", "centre": "attractive", "energy_released_eV": {"HSE06": 0.69, "DD-r²SCAN": 1.2, "HISS": 1.15, "r²SCAN": 0.39}, "barrier_rests_on_an_extended_curve_in": "HSE06, DD-r²SCAN and r²SCAN", "barrier_on_the_curves_eV": {"HSE06": 0.02, "DD-r²SCAN": 0.01, "HISS": 0.0, "r²SCAN": 0.04}, "Marcus's_barrier_eV": {"HSE06": 0.04, "DD-r²SCAN": 0.0, "HISS": 0.01, "r²SCAN": 0.07}, "emitted_light_eV": {"DD-r²SCAN": 0.11}, "absorbed_light_that_frees_the_carrier_eV": {"HSE06": 1.99, "DD-r²SCAN": 2.62, "HISS": 2.65, "r²SCAN": 1.5}, "doubts_on_the_cross_section": "A value over 1.6e-13 cm² passes what s-wave scattering allows at 300 K, so it only shows that the capture is very fast.", "direct_multiphonon_cross_section_at_300_K_cm²": {"HSE06": 4.3e-12, "DD-r²SCAN": 9.3e-12, "HISS": 1e-11, "r²SCAN": 1.9e-12}, "its_range_among_the_hybrids_in_decades": 0.4, "in_HSE06": {"coupling_eV_per_u½Å": 0.24, "coupling_taken_at": "Ga_i(+1)", "Sommerfeld_factor_at_300_K": 15.0, "coefficient_at_300_K_cm³_per_s": 9.7e-05, "cross_section_cm²": {"150 K": 8.8e-12, "450 K": 2.8e-12}, "its_activation_energy_near_300_K_eV": -0.03}}, "hole_capture": {"reaction": "Ga_i(+1) + h⁺ → Ga_i(+2)", "centre": "repulsive", "energy_released_eV": {"HSE06": 3.52, "DD-r²SCAN": 4.34, "HISS": 4.24, "r²SCAN": 2.63}, "Marcus's_barrier_eV": {"HSE06": 1.29, "DD-r²SCAN": 1.9, "HISS": 1.49, "r²SCAN": 0.82}, "emitted_light_eV": {"HSE06": 2.22, "DD-r²SCAN": 2.93, "HISS": 2.74, "r²SCAN": 1.52}, "its_width_at_0_K_eV": {"HSE06": 0.57, "DD-r²SCAN": 0.58, "HISS": 0.58, "r²SCAN": 0.55}, "absorbed_light_that_frees_the_carrier_eV": {"DD-r²SCAN": 5.43}, "doubts_on_the_cross_section": "A point charge overstates the repulsion of so heavy or weakly screened a carrier.", "direct_multiphonon_cross_section_at_300_K_cm²": {"HSE06": "under 1e-24", "DD-r²SCAN": "under 1e-24", "HISS": "under 1e-24", "r²SCAN": "under 1e-24"}, "in_HSE06": {"coupling_eV_per_u½Å": 0.0063, "coupling_taken_at": "Ga_i(+1)", "Sommerfeld_factor_at_300_K": 1.4e-05}}, "agreement_between_methods": {"the_level_lies": {"in the gap's upper half": "HSE06, DD-r²SCAN, HISS and r²SCAN"}, "the_lower_barrier_on_the_curves_is": {"the electron's": "HSE06, DD-r²SCAN, HISS and r²SCAN"}, "the_electron's_capture_is": {"not inverted": "HSE06, HISS and r²SCAN", "inverted": "DD-r²SCAN"}, "the_hole's_capture_is": {"inverted": "HSE06, DD-r²SCAN, HISS and r²SCAN"}, "range_of_λ_among_the_hybrids_as_percent_of_its_mean": 21}, "atoms_in_HSE06": {"orbital_that_takes_the_carrier": "By Löwdin's projections at x = 0.5 and one k-point, which can make like atoms differ, it has 24% on Ga1 (mostly s), 16% on Ga2 (mostly p), 8% on O3 (mostly p), 8% on O2 (mostly p) and 5% on O6 (mostly p), and 6% on the half of the atoms that is furthest from the defect.", "bonds_and_near_distances_that_change_most_Å_from_+2_to_+1": ["Ga1–O8 2.134 → 2.478", "Ga1–Ga2 2.489 → 2.257", "Ga3–O8 2.144 → 2.024", "O2–Ga2 1.856 → 1.957", "O3–Ga2 1.856 → 1.956", "O6–Ga2 1.904 → 1.991"], "columns": "atom | place at x = 0, in Å from the defect's middle | move to x = 1, in Å | moments at x = 0 and 1, in μB | Bader charges likewise", "nearest_atoms": ["Ga1 | -0.88 0.00 0.79 | 0.11 0.00 -0.17 | 0.27 0.00 | 1.59 1.32", "Ga2 | 0.98 0.00 -0.86 | -0.04 0.00 0.01 | 0.18 0.00 | 1.70 1.44", "O1 | -2.25 0.00 -0.40 | -0.12 0.00 0.12 | 0.05 0.00 | -1.33 -1.35", "O2 | 0.33 1.69 -1.29 | 0.16 0.15 -0.07 | 0.08 0.00 | -1.32 -1.34", "O3 | 0.34 -1.69 -1.28 | 0.16 -0.15 -0.07 | 0.08 0.00 | -1.32 -1.34", "O4 | -0.30 1.63 1.57 | -0.01 -0.01 0.01 | 0.06 0.00 | -1.33 -1.34", "O5 | -0.29 -1.62 1.58 | -0.01 0.00 0.01 | 0.06 0.00 | -1.33 -1.34", "O6 | 2.05 0.01 0.71 | 0.06 -0.01 0.04 | 0.07 0.00 | -1.35 -1.36", "O7 | 2.57 0.01 -2.08 | 0.00 0.00 -0.01 | 0.00 0.00 | -1.35 -1.35", "O8 | -2.36 0.01 2.33 | -0.11 0.00 0.09 | 0.00 0.00 | -1.35 -1.35", "Ga3 | -4.50 0.01 2.14 | 0.01 0.00 0.03 | 0.00 0.00 | 2.05 2.05"]}, "curves_in_HSE06": {"columns": "x | Q in u½Å | the cell's energy in eV above its own minimum, of Ga_i(+2) | of Ga_i(+1). Brackets mark a point that the curve leaves out, as one charge's electrons are changing their state there or before it, and a dash one that wasn't obtained.", "points": ["-1.62 | -4.47 | 2.652 | –", "-1.45 | -4.00 | 1.863 | (2.569)", "-0.87 | -2.39 | 0.537 | (1.200)", "-0.38 | -1.06 | 0.123 | (0.818)", "0.00 | 0.00 | 0.000 | (0.576)", "0.25 | 0.69 | 0.058 | 0.393", "0.50 | 1.38 | 0.240 | 0.207", "0.75 | 2.07 | 0.550 | 0.059", "1.00 | 2.75 | 0.997 | 0.000", "1.39 | 3.84 | 1.993 | 0.188", "1.69 | 4.66 | 2.995 | 0.623", "2.01 | 5.54 | 4.320 | 1.419", "2.33 | 6.43 | (5.938) | 2.619"]}, "host_crystal": {"primitive_cell_Å": ["0.0000 3.0398 0.0000", "-1.3888 0.0000 5.6410", "6.1283 -1.5199 0.0022"], "supercell_matrix": [[-2, -2, -1], [-4, 1, 0], [1, -1, -2]], "nearest_image_Å": 12.6, "means_over_directions_in_r²SCAN": {"optical_permittivity": 3.78, "static_permittivity": 11.0, "mean_longitudinal_optical_phonon_meV": 80}, "masses_of_one_band_and_valley_in_HSE06": {"electron": {"density_of_states": 0.27, "harmonic_mean": 0.27}, "hole": {"density_of_states": 3.7, "harmonic_mean": 3.6}}}, "notes_on_the_results": {"notes_with_values_in_HSE06_unless_they_name_another_method": ["Ga_i(+2) is never the lowest charge (a negative U), by at least 0.06 eV: +3 and +1 are equal at 3.58 eV from the valence band's edge."]}, "run_times": ["HSE06 relaxation and search for lower electronic states in our DFT code, 3 runs (171 atoms): 18 to 27 s each on one H200.", "HSE06 in our DFT code: both charges' relaxations, the points of both curves, and the searches for lower electronic states (171 atoms): 163 s on one H200.", "HSE06 relaxation of the perfect supercell, and band edges in the primitive cell, in our DFT code (170 atoms): 19 s on one H200.", "HSE06 electron–phonon couplings with the band edges in our DFT code (171 atoms): 141 s on one H200.", "DD-r²SCAN in our DFT code: both charges' relaxations, the points of both curves, and the searches for lower electronic states (171 atoms): 241 s on one H200.", "DD-r²SCAN relaxation of the perfect supercell, and band edges in the primitive cell, in our DFT code (170 atoms): 17 s on one H200.", "HISS in our DFT code: both charges' relaxations, the points of both curves, and the searches for lower electronic states (171 atoms): 219 s on one H200.", "HISS relaxation of the perfect supercell, and band edges in the primitive cell, in our DFT code (170 atoms): 51 s on one H200.", "r²SCAN in our DFT code: both charges' relaxations, the points of both curves, and the searches for lower electronic states (171 atoms): 1,443 s on 32 vCPUs (Intel Xeon).", "r²SCAN relaxation of the perfect supercell, and band edges in the primitive cell, in our DFT code (170 atoms): 20 s on 32 vCPUs (AMD EPYC)."]}